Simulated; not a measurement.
{"formula": "BaHgO2", "space_group": "R-3m", "property": "infrared spectrum", "method": {"name": "r²SCAN, from the harmonic vibrations at Γ and the Born charges", "program": "dft", "known_error": "In our tests of r²SCAN on 200 measured infrared and Raman lines of 41 crystals, half of the frequencies were within 1.6% and nine in ten within 7%, soft ones worst, but no intensity was compared with a measurement."}, "notes": ["By symmetry, the optical modes are A1g + Eg, seen in Raman spectra alone; and 2A2u + 2Eu, seen in infrared spectra alone.", "Only a few kinds of bond are examined in naming a mode's motion, so it may also stretch others.", "The lines are at their harmonic, transverse frequencies. Stability away from Γ wasn't calculated. Intensities are areas, averaged over directions and for a mole of the formula as it's written. A relative one has the largest as 100, and is null where symmetry forbids the line. Brackets give the direction of the field that is absorbed. Only the main shares of the kinetic energy are given.", "The values leave out spin–orbit coupling.", "The remaining notes are on the crystal's structure and ground state.", "The gap in r²SCAN is typically 20 to 30% too narrow, by our tests."], "caution": "The crystal's structure or ground state is in some doubt; see the notes after the results.", "values": {"infrared_active_lines": 4, "strongest_line_cm-1": 604, "its_intensity_km_per_mol": 1020, "total_intensity_km_per_mol": 1719, "highest_polar_longitudinal_frequency_cm-1": 707, "lines": [{"frequency_cm-1": 77, "symmetry": "Eu (⊥ c)", "relative_intensity": 4, "raman_active": false, "kinetic_energy": "Ba 58%, Hg 42%"}, {"frequency_cm-1": 128, "symmetry": "A2u (∥ c)", "relative_intensity": 9, "raman_active": false, "kinetic_energy": "Ba 63%, Hg 32%"}, {"frequency_cm-1": 197, "symmetry": "Eg", "relative_intensity": null, "raman_active": true, "kinetic_energy": "O 100%", "motion": "turns HgO₂ groups"}, {"frequency_cm-1": 235, "symmetry": "Eu (⊥ c)", "relative_intensity": 56, "raman_active": false, "kinetic_energy": "O 91%", "motion": "bends HgO₂ groups"}, {"frequency_cm-1": 604, "symmetry": "A2u (∥ c)", "relative_intensity": 100, "raman_active": false, "kinetic_energy": "O 86%", "motion": "stretches Hg–O antisymmetrically"}, {"frequency_cm-1": 643, "symmetry": "A1g", "relative_intensity": null, "raman_active": true, "kinetic_energy": "O 100%", "motion": "stretches Hg–O symmetrically"}]}, "structure": {"cell": {"a": 4.125, "c": 19.403}, "sites": [["Ba", "3a", 0, 0, 0], ["Hg", "3b", 0, 0, 0.5], ["O", "6c", 0, 0, 0.3988]], "relaxed_in": "r²SCAN", "starting_structure": "a calculated one from the Materials Project"}, "ground_state": {"method": "r²SCAN", "program": "dft", "energy_above_hull_meV_per_atom": 0, "magnetic_order": "none"}, "notes_on_the_results": {"notes": ["The Born charges, as means over directions and each element's atoms, are 2.76 for Ba, 1.08 for Hg and −1.92 for O. A line's dipole needn't follow from the mean Born charges, since their principal values run from 0.13 to 2.97 for Hg and from −2.88 to −1.44 for O.", "The remaining notes are on the crystal's structure and ground state.", "Only estimates put some other structures of this formula higher, so one may still be lower. They rest partly on a stored DFT result in the DFT code's r²SCAN+rVV10, shifted by a fit to the scale of the DFT code's r²SCAN, and partly on structures that a learned potential relaxed, and DFT didn't."]}, "run_times": {"this_property": ["r²SCAN DFPT Γ-point phonons, permittivity and Born charges with their ground state (4 atoms, 108 k-points, further k-points of its own for the field's response): 19 s on 4 vCPUs (AMD EPYC)."]}}